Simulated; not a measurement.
{"material": "amorphous SiO₂/largely crystalline HfO₂ with an oxide layer of Be, at 10.9×10¹⁴ cations/cm²", "family": "thinner and thicker dipole layers between amorphous silica and largely crystalline hafnia", "design": {"dopant": "Be", "codopant": null, "share": 50, "cations": 12}, "added_cations_1e14_per_cm2": {"Be": 10.88}, "method": "Learned potentials made this structure. NEP89 quenched the two films, and PET-MAD relaxed them, and then, with every mass set to 25 u, melted the middle of the stack at 5000 K, held it at 3200 K for 4.5 ps, cooled it to 1400 K in 9 ps and then to 100 K, and relaxed it. r²SCAN at 500 eV (PAW, Γ point, dipole correction) then relaxed it for up to 12 steps, towards 0.12 eV/Å. Atoms tagged 0 stayed where the potentials put them, and those tagged 2 moved as one body. The undoped stacks' and crystalline oxides' values were calculated beforehand in the DFT code, with the same PAW files. A threshold shift is the vacuum step of a blank, which is the same stack with a layer of HfO₂, less this stack's. The blank's layer has as many cations as this one. What HSE06 adds to the blank is taken from a blank with eight. No cell was tested for whether bonds still join the silica to the hafnia.", "check_against_measurements": "At this dose the method failed its check. With La, Al and Y, mean shifts from the blank were 0.37 V off, where predicting no shift gives 0.29, though the three came out in the measured order. From the stack with no layer, which wasn't the check's zero, they were 0.20 V off. The measured values were interpolated or scaled from other doses, and the other elements and quantities are unchecked at this one. No measured shift was compared for Be.", "limits": "There is no silicon channel, gate metal or fixed charge, and the layer was put at the interface by hand. The potentials have no explicit long-range electrostatics. PET-MAD's energies favour large dipoles more than r²SCAN's do, so it probably exaggerates differences between layers. The slab's free faces can set its gap. The melt's height is fixed by an assumed volume for each oxide, which the added thickness mostly repeats.", "note": "This is one small glass. Its step scatters from glass to glass by 0.6 to 1.2 V, depending on the layer, so only the mean of many is a prediction. A state's shares are as the DFT code divides it among the atoms, and another division would give other shares.", "zero_of_the_shifts": "The blank only adds HfO₂ to HfO₂, which should shift nothing, yet its vacuum step lies 0.41 ± 0.05 V from that of the stack with no layer, for an unknown cause. So the zero of these shifts is unsure by about that much, and those from the blank were mostly more negative than the measured ones. This layer's mean shift is negative from the blank and positive from the stack with no layer, so the calculation doesn't show which way it moves a threshold.", "threshold_shift_of_all_cells_V": {"mean": -0.054, "standard_error": 0.084, "cells": 128, "mean_from_the_stack_with_no_layer": 0.356}, "r2SCAN": {"vacuum_step_hafnia_less_silica_eV": -1.288, "slab_gap_eV": 3.922, "highest_filled_state_shares": {"Si": 0.01, "O": 0.93, "Hf": 0.02, "Be": 0.04}, "lowest_empty_state_shares": {"Si": 0.0, "O": 0.41, "Hf": 0.58, "Be": 0.01}, "threshold_shift_V": -0.788, "largest_force_left_eV_per_angstrom": 0.11, "dopants": {"Be": {"effective_coordination_number": 3.31, "oxygen_bond_angstrom": 1.598, "share_of_its_oxygens_on_Si": 0.4, "share_of_its_oxygens_on_Hf": 0.8}}, "Si_O_Si_bridges": 41, "oxygens_on_one_Si": 14, "O_O_bonds": 0}, "structure_from_the_learned_potentials": {"cell_angstrom": [10.5, 10.5, 28.0], "elements": "Si Si Si O O Si O Si O O O O O Si O Si O Si O O O Si O O Si O O O O O Si Si Si O Si Si O Si O O O O Si O Si O O O O O Si Si O O O Si Si O O O Si O O Si O O O O O O O O Hf O O O Hf O O O O O O O O O O O Hf Hf O O O O Hf O Hf Hf Hf Hf Hf O O O O Hf O Hf O Hf Hf O O O O Hf O O Hf O Hf Hf Hf O O Hf Hf O Hf Hf O O O O Hf O O O O O O O O O O Be Be O O Be Be Be Be Be O O O O Be Be O Be O Be O O O Be", "tags": "100000100111101010100010000011111100110000011010001111111110111101101000122212212212222111111221112121211212122211211122211221112212212111221221111111111111111111111111", "positions_angstrom": [[6.128, 5.995, 14.889], [4.351, 6.326, 8.814], [2.448, 8.462, 7.965], [2.838, 4.144, 6.125], [7.627, 9.33, 5.267], [5.653, 1.527, 7.714], [5.246, 0.655, 8.982], [7.677, 0.293, 5.962], [6.146, 0.677, 6.395], [2.313, 6.617, 12.494], [8.874, 5.635, 12.265], [3.942, 6.29, 10.384], [6.432, 6.986, 11.879], [7.079, 5.138, 6.067], [9.102, 10.342, 11.997], [1.261, 4.443, 6.375], [1.99, 4.559, 10.502], [0.442, 7.311, 6.316], [5.102, 8.931, 10.433], [1.574, 8.473, 6.582], [0.241, 3.421, 5.574], [9.214, 2.897, 5.89], [8.808, 2.996, 12.671], [8.537, 1.519, 5.231], [8.112, 7.9, 5.897], [5.745, 7.101, 8.656], [7.882, 7.853, 7.518], [10.353, 6.924, 7.766], [10.031, 3.897, 10.448], [0.737, 0.243, 10.402], [0.04, 7.644, 9.24], [9.696, 10.318, 10.467], [7.417, 5.803, 11.352], [0.228, 6.269, 10.061], [7.291, 6.694, 8.507], [4.309, 4.074, 6.803], [6.702, 9.451, 12.499], [7.599, 0.281, 12.593], [3.362, 9.729, 8.313], [4.557, 2.524, 7.116], [8.149, 4.062, 5.506], [8.451, 0.153, 7.379], [8.473, 1.536, 8.248], [9.542, 8.788, 9.836], [4.272, 10.089, 9.642], [7.405, 5.312, 7.659], [1.477, 8.365, 9.242], [3.285, 7.091, 7.879], [7.002, 2.208, 8.318], [9.685, 7.836, 5.463], [5.602, 8.429, 11.925], [9.766, 4.139, 12.08], [7.968, 6.402, 9.926], [7.736, 6.211, 14.638], [0.339, 1.155, 14.353], [1.949, 0.523, 11.442], [4.161, 4.152, 13.74], [8.93, 1.009, 9.69], [1.882, 2.004, 11.966], [4.376, 4.826, 8.238], [2.925, 5.612, 11.423], [6.871, 4.311, 11.349], [3.468, 4.246, 12.244], [0.627, 4.762, 9.582], [0.984, 4.418, 7.994], [3.359, 0.284, 10.736], [4.352, 8.402, 12.936], [9.368, 2.627, 7.488], [7.828, 0.572, 14.217], [7.318, 6.586, 5.333], [1.026, 5.926, 5.737], [5.529, 4.662, 5.878], [2.614, 9.878, 18.94], [3.788, 6.378, 20.947], [6.275, 1.132, 22.706], [3.788, 9.877, 20.948], [0.414, 6.513, 18.493], [6.317, 6.378, 20.749], [1.07, 6.374, 20.77], [2.248, 7.287, 18.13], [6.274, 4.629, 22.703], [3.476, 1.124, 22.767], [7.206, 2.307, 15.817], [8.715, 8.126, 22.769], [1.03, 4.624, 22.726], [6.275, 8.134, 22.699], [9.044, 2.871, 20.954], [6.005, 6.635, 17.954], [9.436, 10.067, 18.281], [8.364, 4.879, 16.481], [7.316, 4.266, 18.262], [9.462, 3.146, 17.23], [7.749, 0.925, 18.555], [6.317, 9.885, 20.745], [2.327, 6.375, 22.35], [10.206, 1.362, 19.192], [3.95, 7.468, 16.911], [2.64, 8.169, 13.897], [10.162, 1.123, 21.249], [9.187, 2.043, 15.11], [7.568, 9.876, 22.334], [9.614, 4.068, 15.001], [1.072, 9.876, 20.768], [2.469, 1.221, 19.595], [5.116, 5.454, 13.734], [2.326, 2.874, 22.349], [1.698, 3.026, 18.068], [10.159, 4.623, 21.252], [9.715, 0.544, 16.518], [7.568, 6.376, 22.336], [2.326, 9.875, 22.35], [9.044, 9.874, 20.952], [10.077, 8.209, 19.151], [4.469, 8.877, 18.502], [6.319, 2.874, 20.746], [3.742, 2.644, 18.435], [5.409, 7.246, 15.53], [1.025, 9.253, 14.79], [7.567, 2.872, 22.335], [3.475, 8.125, 22.766], [4.906, 4.628, 21.23], [1.392, 0.246, 16.017], [8.399, 2.752, 18.897], [1.072, 2.869, 20.767], [3.79, 2.876, 20.95], [1.079, 5.248, 14.85], [6.072, 10.211, 18.202], [0.631, 5.223, 16.848], [4.905, 8.129, 21.228], [4.907, 1.127, 21.229], [10.389, 6.628, 14.244], [1.031, 8.126, 22.726], [8.714, 4.622, 22.767], [3.079, 1.056, 15.086], [10.16, 8.125, 21.252], [4.719, 4.382, 19.025], [5.057, 1.197, 19.127], [0.96, 9.809, 17.807], [1.031, 1.127, 22.726], [8.717, 1.122, 22.768], [0.719, 4.258, 12.814], [9.045, 6.375, 20.957], [3.474, 4.627, 22.764], [2.85, 3.938, 14.713], [6.894, 1.509, 11.876], [4.024, 0.086, 16.001], [0.674, 10.288, 13.654], [6.335, 4.703, 15.9], [4.498, 2.806, 16.628], [5.827, 3.164, 15.738], [1.23, 2.141, 19.298], [0.414, 3.896, 17.768], [6.745, 0.882, 15.364], [9.015, 6.293, 13.761], [1.734, 9.88, 12.603], [8.788, 6.524, 17.476], [2.594, 6.658, 15.299], [10.265, 4.607, 19.15], [3.663, 2.482, 15.262], [5.964, 5.163, 18.438], [3.459, 9.052, 15.767], [7.43, 7.328, 17.875], [5.016, 2.888, 14.261], [1.913, 3.462, 12.007], [7.652, 8.909, 18.009], [3.177, 0.482, 17.366], [5.696, 0.12, 16.256], [7.39, 2.934, 11.898]]}, "structure_after_r2SCAN": {"cell_angstrom": [10.5, 10.5, 28.0], "elements": "Si Si Si O O Si O Si O O O O O Si O Si O Si O O O Si O O Si O O O O O Si Si Si O Si Si O Si O O O O Si O Si O O O O O Si Si O O O Si Si O O O Si O O Si O O O O O O O O Hf O O O Hf O O O O O O O O O O O Hf Hf O O O O Hf O Hf Hf Hf Hf Hf O O O O Hf O Hf O Hf Hf O O O O Hf O O Hf O Hf Hf Hf O O Hf Hf O Hf Hf O O O O Hf O O O O O O O O O O Be Be O O Be Be Be Be Be O O O O Be Be O Be O Be O O O Be", "tags": "100000100111101010100010000011111100110000011010001111111110111101101000122212212212222111111221112121211212122211211122211221112212212111221221111111111111111111111111", "positions_angstrom": [[6.122, 6.03, 14.769], [4.351, 6.326, 8.814], [2.448, 8.462, 7.965], [2.838, 4.144, 6.125], [7.627, 9.33, 5.267], [5.653, 1.527, 7.714], [5.264, 0.643, 8.969], [7.677, 0.293, 5.962], [6.146, 0.677, 6.395], [2.293, 6.596, 12.479], [8.863, 5.615, 12.228], [3.937, 6.314, 10.378], [6.418, 6.967, 11.835], [7.079, 5.138, 6.067], [9.133, 10.344, 11.961], [1.261, 4.443, 6.375], [1.975, 4.583, 10.453], [0.442, 7.311, 6.316], [5.117, 8.927, 10.395], [1.574, 8.473, 6.582], [0.241, 3.421, 5.574], [9.214, 2.897, 5.89], [8.792, 2.975, 12.634], [8.537, 1.519, 5.231], [8.112, 7.9, 5.897], [5.745, 7.101, 8.656], [7.882, 7.853, 7.518], [10.353, 6.924, 7.766], [10.007, 3.888, 10.411], [0.755, 0.231, 10.308], [0.036, 7.641, 9.238], [9.714, 10.32, 10.429], [7.408, 5.784, 11.323], [0.194, 6.27, 10.064], [7.291, 6.694, 8.507], [4.309, 4.074, 6.803], [6.738, 9.415, 12.446], [7.612, 0.261, 12.529], [3.362, 9.729, 8.313], [4.557, 2.524, 7.116], [8.149, 4.062, 5.506], [8.451, 0.153, 7.379], [8.473, 1.536, 8.248], [9.537, 8.794, 9.807], [4.283, 10.088, 9.629], [7.405, 5.312, 7.659], [1.482, 8.341, 9.244], [3.285, 7.091, 7.879], [7.002, 2.208, 8.318], [9.685, 7.836, 5.463], [5.608, 8.42, 11.882], [9.744, 4.128, 12.04], [7.978, 6.397, 9.914], [7.729, 6.26, 14.54], [0.327, 1.214, 14.234], [1.946, 0.53, 11.37], [4.169, 4.166, 13.64], [8.938, 1.021, 9.684], [1.838, 2.013, 11.872], [4.376, 4.826, 8.238], [2.906, 5.616, 11.384], [6.869, 4.29, 11.309], [3.46, 4.232, 12.157], [0.601, 4.772, 9.563], [0.984, 4.418, 7.994], [3.38, 0.303, 10.716], [4.342, 8.409, 12.864], [9.368, 2.627, 7.488], [7.826, 0.58, 14.139], [7.318, 6.586, 5.333], [1.026, 5.926, 5.737], [5.529, 4.662, 5.878], [2.6, 9.878, 18.796], [3.77, 6.377, 20.788], [6.258, 1.131, 22.547], [3.77, 9.877, 20.79], [0.412, 6.52, 18.361], [6.3, 6.378, 20.591], [1.053, 6.373, 20.612], [2.234, 7.345, 18.016], [6.257, 4.629, 22.545], [3.458, 1.123, 22.608], [7.197, 2.35, 15.697], [8.697, 8.125, 22.611], [1.012, 4.624, 22.568], [6.257, 8.134, 22.541], [9.027, 2.87, 20.796], [6.016, 6.644, 17.808], [9.423, 10.074, 18.125], [8.343, 4.916, 16.348], [7.311, 4.278, 18.12], [9.461, 3.165, 17.052], [7.743, 0.942, 18.422], [6.299, 9.884, 20.587], [2.309, 6.374, 22.191], [10.201, 1.369, 19.04], [3.961, 7.485, 16.791], [2.627, 8.218, 13.829], [10.145, 1.122, 21.091], [9.179, 2.101, 14.973], [7.55, 9.875, 22.175], [9.596, 4.15, 14.859], [1.054, 9.875, 20.61], [2.447, 1.221, 19.46], [5.113, 5.469, 13.62], [2.309, 2.873, 22.191], [1.669, 2.999, 17.894], [10.142, 4.622, 21.093], [9.7, 0.584, 16.393], [7.55, 6.375, 22.178], [2.309, 9.874, 22.192], [9.026, 9.873, 20.794], [10.069, 8.211, 19.0], [4.472, 8.891, 18.367], [6.302, 2.873, 20.588], [3.72, 2.647, 18.302], [5.398, 7.281, 15.397], [1.02, 9.317, 14.729], [7.55, 2.872, 22.177], [3.457, 8.124, 22.607], [4.888, 4.627, 21.072], [1.369, 0.33, 15.93], [8.421, 2.774, 18.73], [1.054, 2.869, 20.609], [3.773, 2.876, 20.792], [1.089, 5.298, 14.731], [6.07, 10.231, 18.068], [0.658, 5.234, 16.727], [4.887, 8.128, 21.069], [4.89, 1.127, 21.071], [10.406, 6.688, 14.144], [1.013, 8.126, 22.568], [8.696, 4.622, 22.609], [3.075, 1.079, 14.958], [10.143, 8.125, 21.093], [4.708, 4.396, 18.872], [5.033, 1.205, 18.978], [0.943, 9.834, 17.674], [1.014, 1.126, 22.568], [8.7, 1.121, 22.61], [0.709, 4.258, 12.745], [9.027, 6.374, 20.799], [3.456, 4.626, 22.606], [2.861, 3.964, 14.613], [6.902, 1.476, 11.794], [4.013, 0.106, 15.873], [0.666, 10.328, 13.58], [6.312, 4.733, 15.773], [4.498, 2.829, 16.507], [5.82, 3.194, 15.626], [1.214, 2.131, 19.144], [0.403, 3.904, 17.605], [6.745, 0.918, 15.262], [9.029, 6.317, 13.698], [1.708, 9.89, 12.523], [8.791, 6.548, 17.344], [2.598, 6.694, 15.22], [10.231, 4.578, 18.991], [3.681, 2.486, 15.142], [5.96, 5.171, 18.285], [3.486, 9.072, 15.647], [7.429, 7.349, 17.731], [5.022, 2.897, 14.142], [1.906, 3.464, 11.963], [7.642, 8.922, 17.859], [3.164, 0.497, 17.236], [5.685, 0.162, 16.134], [7.38, 2.906, 11.84]]}, "run_times": ["melt and quench of 2 cells with the learned potential PET-MAD, 64 runs (168 atoms): 2,757 to 4,748 s each on 4 vCPUs (AMD EPYC, Intel Xeon).", "r²SCAN relaxation, 128 runs (168 atoms): 110 to 756 s each on 16 vCPUs (AMD EPYC, Intel Xeon).", "HSE06 single point, 4 runs (168 atoms): 396 to 638 s each on 16 vCPUs (AMD EPYC, Intel Xeon)."]}